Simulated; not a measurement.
{"formula": "ScPtIn", "space_group": "Pnma", "property": "orbital make-up of the electronic states", "method": {"name": "r²SCAN, with Löwdin's projections of the states", "program": "our DFT code", "known_error": "In our tests on 61 crystals, our DFT code and VASP agreed within 0.05 eV on a centre and 1 point on a share nine times in ten, but another choice of orbitals often changes a share by 10 to 60% of itself, and typically moves a centre by 0.1 eV, or by 0.3 for an early metal's d and 0.7 for a metal's p."}, "notes": ["Our DFT code projects the states on free atoms' orbitals, made orthogonal by Löwdin's method, and our own script averages over energy, so counts and shares are approximate.", "A shell's centre is the mean energy of the middle 80% of its filled states, over all its element's atoms, and its marks are the means around their 10% and 90% points. Its count includes its share of the bonds, so a formally empty shell has one too.", "Energies are from the Fermi level, and states are counted down to −12 eV, or −17 for Sc 3d, In 5s and In 5p. A shell may have gaps between its marks, so its centre is a mean and needn't be a level. Weight in a distant band can pull a mark far out, and the centre too.", "Densities of states are of both spins, and are converged to about 5%, except beside narrow peaks and in dips. Those at the Fermi level are averaged over about 0.1 eV, so beside a steep edge they take in its tail.", "The rest of the states lies in shells that aren't named, such as most elements' outer s, or in no orbital, as between the atoms. Most metals' empty p shells aren't projected on, so their neighbours' counts and shares take in part of that weight.", "The d shell of Sc is wide enough to take in part of the neighbours' states, so its weight in the filled states and at the Fermi level can be too high.", "These states are calculated without spin–orbit coupling, which would split In 5p and Pt 5d."], "structure": {"cell": {"a": 6.589, "b": 4.421, "c": 8.137}, "sites": [["Sc", "4c", 0.0265, 0.25, 0.1778], ["Pt", "4c", 0.2337, 0.25, 0.8857], ["In", "4c", 0.1543, 0.25, 0.5625]], "relaxed_in": "r²SCAN", "starting_structure": "a calculated one from the Alexandria database"}, "values": {"filled_shells": {"Sc 3d": {"electrons_per_atom": 1.7, "centre_eV": -2.33, "lower_mark_eV": -5.3, "upper_mark_eV": -0.3}, "Pt 5d": {"electrons_per_atom": 9.0, "centre_eV": -3.72, "lower_mark_eV": -4.8, "upper_mark_eV": -2.6}, "In 5s": {"electrons_per_atom": 1.2, "centre_eV": -6.31, "lower_mark_eV": -8.7, "upper_mark_eV": -1.9}, "In 5p": {"electrons_per_atom": 2.4, "centre_eV": -3.26, "lower_mark_eV": -6.6, "upper_mark_eV": -0.6}}, "states_at_the_fermi_level_per_eV_per_atom": 0.5, "mean_states_per_eV_per_atom_in_ranges_from_the_fermi_level": {"−1.5 to 0 eV": 0.47, "−0.3 to 0 eV": 0.43, "0 to 0.3 eV": 0.56, "0 to 1.5 eV": 0.69}, "shares_at_the_fermi_level_percent": {"Sc 3d": 47, "In 5p": 28, "Pt 5d": 11, "In 5s": 2, "the rest": 12}, "states_at_the_fermi_level_per_eV_per_atom_of_its_element": {"Sc 3d": 0.7, "Pt 5d": 0.17, "In 5s": 0.032, "In 5p": 0.41}}, "ground_state": {"method": "r²SCAN", "program": "our DFT code", "energy_above_hull_meV_per_atom": 36, "magnetic_order": "none"}, "notes_on_the_results": {"notes": ["Within 1.5 eV of the Fermi level the density of states, per eV and atom and averaged over about 0.1 eV, is highest (1.81) at +1.45 eV. Within 1.5 eV of the Fermi level it is lowest (0.13) at +1.10 eV.", "The remaining notes are on the crystal's structure and ground state.", "The crystal lies 36 meV per atom above another structure of this formula, one from the Materials Project in space group P-62m."]}, "run_times": {"this_property": ["Our DFT code, r²SCAN single point with density of states (12 atoms, 240 k-points, 1,200-point k-mesh for the density of states): 66 s on 16 vCPUs (Intel Xeon)."]}}